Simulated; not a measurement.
{"reaction": "[Ru(OH)₄(H₂O)₂] + C₅H₈O₂ ⇌ [Ru(C₅H₇O₂)(OH)₃(H₂O)] + 2 H₂O", "what": "Exchange of hydroxide, oxide or water for C₅H₈O₂, to give Ru(IV) with 1 × acetylacetonate, at a net charge of 0", "ligand": {"name": "acetylacetonate", "as_a_neutral_molecule": "C₅H₈O₂", "SMILES_without_its_movable_protons,_and_with_its_donors_numbered": "CC(=[O:1])[CH-:3]C(C)=[O:2]"}, "about": "An equilibrium in water at 25 °C and infinite dilution, of the sort that decides what wet etches, cleans and polishes dissolve and keep in solution. A complex here has one central atom, and is given in its lowest form found, with whatever number of bound waters that has. Ions and ligands are crossed to fill series, so many of these species would really precipitate, polymerise or react further, or form too slowly to be seen, and none of that is considered.", "series": ["Exchange of hydroxide, oxide or water for C₅H₈O₂, to give M(IV) with 1 × acetylacetonate, at a net charge of 0", "Exchange of hydroxide, oxide or water for L, with a charge of 0, to give Ru(IV) with 1 × L, at a net charge of 0", "Exchange of hydroxide, oxide or water for C₅H₈O₂, to give Ru(IV) with n × acetylacetonate, at a net charge of 0", "Exchange of hydroxide, oxide or water for C₅H₈O₂, to give Ru(IV) with 1 × acetylacetonate, at a net charge of q"], "method": {"solvent": "There are two models of the water, both inside a continuum. The fuller one gives each solute 12 explicit outer waters, beyond any that are bound to its centre. The other has no outer waters. The continuum has no hydrogen bonds, and hydrates small or highly charged ions too weakly, so without outer waters a reaction that neutralises charge is often too favourable by many powers of ten.", "structures": "The learned potential OrbMol-v2, with a cheap continuum and corrections from DFT, searched the number of bound waters, the donors, the protons' places, the shape and the conformation. The lowest forms were then relaxed in B3LYP-D4 by PySCF, in C-PCM water with SMD's radii, with def2-SVP on H to F, def2-TZVP on heavier atoms (less the main groups' f functions), and diffuse functions on N, chalcogens and halogens. They were ranked by their free energy in ωB97M-V, the main method, less 8 kJ/mol for each bound water, which is our estimate of its gain from outer waters. The lowest was given outer waters, as were any close second and any likely form with one or two more bound waters, which may last only among outer ones. The lowest of those was then taken, by that method and the potential's vibrations, or by DFT's own where those were in doubt. It's used in every method. The model with no outer waters uses the form from which that cluster was begun, which needn't be its own lowest. Except under its clusters, a species is described below as it is with no outer waters.", "outer_waters": "The learned potential searched about 250 arrangements of the outer waters on that form, and B3LYP-D4 relaxed the whole of the likeliest cluster in which the solute keeps its protons and ligands. Its vibrations are from one-sided differences of DFT's forces, less the potential's estimate of their anharmonic error. A solute X has the chemical potential of X(H₂O)₁₂, less that of (H₂O)₁₂ at a twelfth of the liquid's concentration. One minimum so stands for the liquid's many arrangements. Bound waters may come off as it relaxes, which leaves more than 12 outer ones, and those further ones are subtracted at water's own chemical potential. The solute's conformation isn't searched again among the waters, so it may keep an inner hydrogen bond that they would really open. A free ligand, or an ion with only water's ligands, usually has the mean of two or three independent searches. Any CCSD(T) value with outer waters is ωB97M-V's, plus what CCSD(T) changes in the reaction without them, in which each proton is for this counted as H₃O⁺ less H₂O. There is none if a species has another form among the waters.", "free_energies": "All methods share the terms for nuclear motion: a rigid rotor with B3LYP-D4's unscaled harmonic vibrations, from differences of its forces, with Grimme's free-rotor entropy for modes under about 100 cm⁻¹. Small imaginary wavenumbers, which waters' nearly free turns often give, count as real. The terms include the spin's multiplicity and the symmetry number, which for a complex and its clusters is that of its donors on the nearest ideal polyhedron, halved if it's chiral and its ligand isn't. A linear complex has the whole molecule's, if that is larger. Other forms, conformers and orbital degeneracy aren't counted. Solutes are at 1 mol/L, and water is the pure liquid.", "open_forms": "Where one of the free ligand's lowest forms was closed by a hydrogen bond from an acidic OH, its open conformers were searched too, and the lowest was also given outer waters, unless it lay far higher.", "energies": "Final energies are single points by PySCF, in the def2-TZVPD basis with density fitting, in SMD's continuum of water at 25 °C, with SMD18's radii for Br and I and at least 2 Å for each metal. Elements past Kr have def2's scalar-relativistic core potentials, and there is no other relativity, no spin–orbit coupling and no counterpoise correction. The second continuum is C-PCM, with 1.2 times the van der Waals radii (1.32 Å for H, and at least 2.4 Å for metals) and no surface tensions. The values in a vacuum are on the same structures. There most ions with two or more negative charges don't bind their last electrons, which only the basis holds in. Open shells are unrestricted. Several fillings of the centre's open shell were tried where its levels lie close.", "water": "With outer waters, a water molecule's chemical potential is the step from (H₂O)₁₂ to (H₂O)₁₃, by the means of about 16 searches of each. Without them, it's that of one molecule in the continuum, at 55.34 mol/L.", "properties": "Charges, spins and Wiberg's bond orders are of ωB97M-V's orbitals in SMD, in intrinsic atomic orbitals that are built on the free atoms' Hartree–Fock orbitals. The frontier levels are that calculation's too, where the lowest empty one is often a diffuse state, and the dipole is about the centre of mass.", "tests": "Of 464 species that were searched again with twice the starts, 13 came out over 14 kJ/mol lower with outer waters, which is 2.5 powers of ten in a constant, and 13 as much higher. The largest fall was 25 kJ/mol. Of 925 searches of outer waters on ions that had several, 1 ended over 25 kJ/mol above their middle one, or the lower of two. Such a stray is left out, but wouldn't be noticed in a complex with a ligand, which nearly always has only one. In 189 reactions with no outer waters, ωB97M-V/def2-QZVPPD was 2.9 kJ/mol from the main method on average (4.2% of their free energies' mean size). In 189 reactions with no outer waters, ωB97M-V by Psi4 was 0.9 kJ/mol from the main method on average (1.3% of their free energies' mean size).", "runs": "The runs below include those on rival forms, whose warnings needn't apply to the forms that are used."}, "results": [{"model": "with 12 outer waters", "equation": "[Ru(OH)₄(H₂O)₂] + C₅H₈O₂ ⇌ [Ru(C₅H₇O₂)(OH)₃(H₂O)] + 2 H₂O", "known_error": "We found too few measured constants of this sort to check it. As a rough guide, this is the check of our binding constants. Against 553 binding constants that were measured, or follow from measured constants, ωB97M-V's values with 12 outer waters were 2.5 powers of ten off on average (50% of their mean size), with a mean error of +1.8.", "scatter": "Independent searches of one solute's outer waters scatter by about 6 kJ/mol, which here is a standard deviation of about 1.4 in the value.", "log₁₀ K of exchange": {"ωB97M-V": 6.3, "PBE0-D3(BJ)": 7.8, "r²SCAN-D4": 9.5}, "agreement": "The 3 methods agree in sign, and span 3.2, or 51% of ωB97M-V's value. They share the structures and the model of the water, whose errors aren't in that spread."}, {"model": "with no outer waters", "equation": "[Ru(OH)₄(H₂O)₂] + C₅H₈O₂ ⇌ [Ru(C₅H₇O₂)(OH)₃(H₂O)] + 2 H₂O", "known_error": "We found too few measured constants of this sort to check it. As a rough guide, this is the check of our binding constants. Against 553 binding constants that were measured, or follow from measured constants, ωB97M-V's values with no outer waters were 9.3 powers of ten off on average (185% of their mean size), with a mean error of +9.3.", "log₁₀ K of exchange": {"ωB97M-V": 8.0, "PBE0-D3(BJ)": 10.3, "r²SCAN-D4": 11.5, "LC-ωPBE-D3(BJ)": 7.2}, "agreement": "The 4 methods agree in sign, and span 4.3, or 54% of ωB97M-V's value. They share the structures and the model of the water, whose errors aren't in that spread.", "in_another_continuum": {"ωB97M-V in C-PCM": 9.3}}], "free_energy's_parts_kJ_per_mol": {"ωB97M-V energy in a vacuum": -81.4, "ωB97M-V SMD solvation": 41.9, "B3LYP-D4 nuclear motion, with spin and symmetry": -6.2, "total with no outer waters": -45.7, "ωB97M-V change to the model with outer waters": 10.0, "total with 12 outer waters": -35.7}, "species": [{"species": "[Ru(OH)₄(H₂O)₂]", "spin": "triplet", "spins_tried": ["triplet", "singlet"], "ωB97M-V_⟨S²⟩": 2.009, "coordination_number": 6, "shape": "octahedral", "opposite_each_other": ["H₂O and OH", "H₂O and OH", "OH and OH"], "bonds_to_the_centre": [{"donor": "OH", "B3LYP-D4_lengths_Å": [1.929, 1.934, 1.95, 1.952], "ωB97M-V_bond_orders": [0.72, 0.7, 0.64, 0.62]}, {"donor": "H₂O", "B3LYP-D4_lengths_Å": [2.162, 2.179], "ωB97M-V_bond_orders": [0.24, 0.23]}], "ωB97M-V_charges_e": {"Ru": 1.66, "OH, on average": -0.5, "H₂O, on average": 0.17}, "ωB97M-V_spin_on_the_centre": 1.62, "most_positive_proton": {"on": "O", "ωB97M-V_charge_e": 0.441, "B3LYP-D4_bond_length_Å": 0.972}, "ωB97M-V_levels_eV": {"highest filled": -9.593, "lowest empty": -0.676}, "ωB97M-V_dipole_D": 7.55, "ωB97M-V_SMD_solvation_energy_kJ_per_mol": -168.4, "B3LYP-D4_zero_point_energy_kJ_per_mol": 272.6, "symmetry_number": 2, "searched": {"relaxations by the learned potential": 660, "constitutions ranked by DFT": 35, "forms that DFT began to relax": 18}, "other_forms": [{"form": "[Ru(OH)₄(H₂O)]", "spin": "singlet", "shape": "trigonal bipyramidal", "donors": {"OH": 4, "H₂O": 1}, "free_energy_above_it_with_no_outer_waters_kJ_per_mol": {"ωB97M-V": -3.7, "PBE0-D3(BJ)": -0.7, "r²SCAN-D4": 13.5, "LC-ωPBE-D3(BJ)": 5.0}}, {"form": "[Ru(OH)₄(H₂O)₂]", "spin": "singlet", "shape": "octahedral", "donors": {"OH": 4, "H₂O": 2}, "free_energy_above_it_with_no_outer_waters_kJ_per_mol": {"ωB97M-V": 23.1, "PBE0-D3(BJ)": 33.4, "r²SCAN-D4": 35.5, "LC-ωPBE-D3(BJ)": 38.4}}], "forms_compared_with_outer_waters": {"about": "Each is from its own search, and as DFT left it. Their free energies are by ωB97M-V and the learned potential's vibrations, and are unsure by about 10 kJ/mol. ", "forms": [{"form": "[Ru(OH)₄(H₂O)₂]", "spin": "triplet", "shape": "octahedral", "donors": {"OH": 4, "H₂O": 2}, "free_energy_kJ_per_mol": 0}, {"form": "[Ru(OH)₄(H₂O)]", "spin": "singlet", "shape": "trigonal bipyramidal", "donors": {"OH": 4, "H₂O": 1}, "free_energy_kJ_per_mol": 35}]}, "its_clusters_with_outer_waters": [{"hydrogen_bonds_given_to_the_outer_waters": 7, "hydrogen_bonds_taken_from_them": 6, "ωB97M-V_charge_on_them_e": -0.02, "B3LYP-D4_bonds_to_the_centre_Å": {"OH": [1.943, 1.949, 1.969, 1.976], "H₂O": [2.1, 2.101]}, "ωB97M-V_chemical_potential_less_that_with_no_outer_waters_kJ_per_mol": -36.6}, {"hydrogen_bonds_given_to_the_outer_waters": 7, "hydrogen_bonds_taken_from_them": 7, "ωB97M-V_charge_on_them_e": -0.07, "B3LYP-D4_bonds_to_the_centre_Å": {"OH": [1.931, 1.963, 1.969, 1.979], "H₂O": [2.084, 2.101]}, "ωB97M-V_chemical_potential_less_that_with_no_outer_waters_kJ_per_mol": -42.4}]}, {"species": "C₅H₈O₂", "spin": "singlet", "the_ligands'_movable_protons_are_on": {"C": 1}, "ωB97M-V_most_negative_donor's_charge_e": -0.54, "ωB97M-V_levels_eV": {"highest filled": -9.901, "lowest empty": 1.082}, "ωB97M-V_dipole_D": 7.4, "ωB97M-V_SMD_solvation_energy_kJ_per_mol": -44.2, "B3LYP-D4_zero_point_energy_kJ_per_mol": 316.0, "symmetry_number": 1, "searched": {"relaxations by the learned potential": 352, "constitutions ranked by DFT": 4, "forms that DFT began to relax": 10}, "other_forms": [{"form": "C₅H₈O₂", "spin": "singlet", "the_ligands'_movable_protons_are_on": {"carbonyl O": 1}, "conformation": "closed by a hydrogen bond from an acidic OH to another of its oxygens", "free_energy_above_it_with_no_outer_waters_kJ_per_mol": {"ωB97M-V": 3.9, "PBE0-D3(BJ)": -8.3, "r²SCAN-D4": -13.5, "LC-ωPBE-D3(BJ)": 9.0}}], "forms_compared_with_outer_waters": {"about": "Each is from its own search, and as DFT left it. Their free energies are by ωB97M-V and the learned potential's vibrations, and are unsure by about 10 kJ/mol. ", "forms": [{"form": "C₅H₈O₂", "spin": "singlet", "the_ligands'_movable_protons_are_on": {"C": 1}, "free_energy_kJ_per_mol": 0}, {"form": "C₅H₈O₂", "spin": "singlet", "the_ligands'_movable_protons_are_on": {"carbonyl O": 1}, "conformation": "closed by a hydrogen bond from an acidic OH to another of its oxygens", "free_energy_kJ_per_mol": 12}]}, "its_clusters_with_outer_waters": [{"hydrogen_bonds_given_to_the_outer_waters": 0, "hydrogen_bonds_taken_from_them": 3, "ωB97M-V_charge_on_them_e": -0.15, "ωB97M-V_chemical_potential_less_that_with_no_outer_waters_kJ_per_mol": 18.3}, {"hydrogen_bonds_given_to_the_outer_waters": 0, "hydrogen_bonds_taken_from_them": 4, "ωB97M-V_charge_on_them_e": -0.21, "ωB97M-V_chemical_potential_less_that_with_no_outer_waters_kJ_per_mol": 12.7}, {"hydrogen_bonds_given_to_the_outer_waters": 0, "hydrogen_bonds_taken_from_them": 4, "ωB97M-V_charge_on_them_e": -0.19, "ωB97M-V_chemical_potential_less_that_with_no_outer_waters_kJ_per_mol": 14.8}]}, {"species": "[Ru(C₅H₇O₂)(OH)₃(H₂O)]", "spin": "triplet", "spins_tried": ["triplet", "singlet"], "ωB97M-V_⟨S²⟩": 2.009, "coordination_number": 6, "shape": "octahedral", "opposite_each_other": ["H₂O and carbonyl O of C₅H₇O₂", "OH and OH", "OH and carbonyl O of C₅H₇O₂"], "bonds_to_the_centre": [{"donor": "carbonyl O of C₅H₇O₂", "B3LYP-D4_lengths_Å": [1.991, 2.044], "ωB97M-V_bond_orders": [0.47, 0.37]}, {"donor": "OH", "B3LYP-D4_lengths_Å": [1.942, 1.944, 1.946], "ωB97M-V_bond_orders": [0.69, 0.65, 0.65]}, {"donor": "H₂O", "B3LYP-D4_lengths_Å": [2.122], "ωB97M-V_bond_orders": [0.28]}], "ωB97M-V_charges_e": {"Ru": 1.65, "C₅H₇O₂": -0.35, "OH, on average": -0.5, "H₂O": 0.2}, "ωB97M-V_spin_on_the_centre": 1.6, "most_positive_proton": {"on": "O", "ωB97M-V_charge_e": 0.444, "B3LYP-D4_bond_length_Å": 0.973}, "ωB97M-V_levels_eV": {"highest filled": -9.095, "lowest empty": -1.139}, "ωB97M-V_dipole_D": 2.61, "ωB97M-V_SMD_solvation_energy_kJ_per_mol": -109.1, "B3LYP-D4_zero_point_energy_kJ_per_mol": 466.1, "symmetry_number": 1, "searched": {"relaxations by the learned potential": 440, "constitutions ranked by DFT": 47, "forms that DFT began to relax": 19}, "other_forms": [{"form": "[Ru(C₅H₇O₂)(OH)₃(H₂O)]", "spin": "singlet", "shape": "octahedral", "donors": {"carbonyl O of C₅H₇O₂": 2, "OH": 3, "H₂O": 1}, "free_energy_above_it_with_no_outer_waters_kJ_per_mol": {"ωB97M-V": 22.3, "PBE0-D3(BJ)": 31.2, "r²SCAN-D4": 30.0, "LC-ωPBE-D3(BJ)": 36.0}}], "B3LYP-D4_harmonic_wavenumbers_cm⁻¹": "63 74 86 106 134 140 154 168 178 186 205 209 225 240 260 263 276 287 315 366 377 442 462 529 546 571 574 592 648 680 706 759 781 798 824 925 954 976 1026 1035 1038 1046 1226 1297 1353 1359 1374 1420 1421 1432 1444 1552 1576 1592 3038 3039 3113 3114 3166 3167 3227 3715 3746 3766 3770 3789", "B3LYP-D4_atoms_Å": "Ru 0.000 0.000 0.000; C -2.588 1.820 -2.947; C -1.334 1.373 -2.255; O -1.517 0.726 -1.162; C -0.079 1.673 -2.820; C 1.184 1.332 -2.315; C 2.424 1.738 -3.056; O 1.414 0.676 -1.228; H -3.208 0.938 -3.172; H -2.380 2.370 -3.872; H -3.169 2.457 -2.261; H -0.089 2.232 -3.754; H 3.012 0.838 -3.298; H 2.193 2.286 -3.977; H 3.048 2.367 -2.399; O -0.144 -1.643 -1.030; O -1.436 -0.775 1.356; O 1.362 -0.724 1.181; O -0.048 1.708 0.931; H -2.229 -0.217 1.445; H 2.248 -0.528 0.834; H 0.519 1.710 1.719; H -1.089 -0.892 2.258; H 0.409 -2.353 -0.666", "its_clusters_with_outer_waters": [{"hydrogen_bonds_given_to_the_outer_waters": 5, "hydrogen_bonds_taken_from_them": 6, "ωB97M-V_charge_on_them_e": -0.08, "B3LYP-D4_bonds_to_the_centre_Å": {"carbonyl O of C₅H₇O₂": [1.997, 2.029], "OH": [1.933, 1.971, 1.973], "H₂O": [2.057]}, "ωB97M-V_chemical_potential_less_that_with_no_outer_waters_kJ_per_mol": -32.3}], "the_first_cluster's_B3LYP-D4_atoms_Å": "Ru 0.000 0.000 0.000; C -2.668 1.706 -2.928; C -1.387 1.257 -2.290; O -1.523 0.714 -1.135; C -0.165 1.441 -2.961; C 1.104 1.052 -2.508; C 2.319 1.316 -3.347; O 1.354 0.462 -1.393; H -3.309 0.825 -3.097; H -2.499 2.223 -3.880; H -3.207 2.368 -2.232; H -0.209 1.925 -3.935; H 2.841 0.364 -3.535; H 2.067 1.795 -4.300; H 3.011 1.959 -2.780; O -0.321 -1.706 -0.849; O -1.372 -0.475 1.458; O 1.428 -0.688 1.171; O 0.230 1.812 0.746; H -2.178 0.135 1.511; H 2.312 -0.554 0.767; H 0.430 1.772 1.703; H -1.057 -0.686 2.385; H 0.209 -2.466 -0.490; O -3.456 1.088 1.469; H -3.063 1.926 1.123; H -3.942 0.679 0.711; O -2.038 3.285 0.563; H -1.172 2.800 0.615; H -1.967 4.001 1.212; O 3.969 -0.006 0.085; H 3.651 0.933 0.099; H 4.674 -0.057 0.746; O 2.867 2.516 0.161; H 3.143 3.049 0.922; H 1.914 2.310 0.328; O -4.678 -0.245 -0.598; H -5.465 -0.727 -0.303; H -4.043 -0.945 -0.894; O -2.909 -2.150 -1.490; H -3.128 -3.044 -1.191; H -1.959 -2.015 -1.234; O 1.259 0.936 3.323; H 2.107 1.223 3.693; H 1.482 0.310 2.584; O -0.531 -1.104 3.916; H 0.034 -1.860 3.644; H 0.104 -0.359 3.995; O 1.306 -3.774 -0.085; H 1.354 -3.646 0.886; H 2.103 -3.325 -0.446; O 1.223 -2.891 2.607; H 1.359 -2.044 2.088; H 2.046 -3.028 3.099; O 3.352 -2.318 -1.365; H 4.192 -2.748 -1.581; H 3.595 -1.481 -0.908; O 1.164 -2.206 -3.200; H 0.513 -1.957 -2.510; H 2.000 -2.236 -2.692"}], "run_times": ["a search by a learned potential (OrbMol-v2, with a cheap continuum), with single points by B3LYP-D4 in C-PCM water in PySCF, 4 runs (3 to 18 atoms): 18 to 187 s each on 8 vCPUs (AMD EPYC).", "relaxation of the likeliest forms by B3LYP-D4 in C-PCM water, in PySCF, 5 runs (15 to 24 atoms): 127 to 1,032 s each on 8 vCPUs (AMD EPYC, Intel Xeon).", "a search by a learned potential (OrbMol-v2, with a cheap continuum), with single points and forces by B3LYP-D4 in C-PCM water in PySCF, 4 runs (15 atoms): 123 to 188 s each on 8 vCPUs (AMD EPYC, Intel Xeon).", "relaxation of the likeliest forms by B3LYP-D4 in C-PCM water, in PySCF, 4 runs (3 to 15 atoms): 17 to 244 s each on 4 vCPUs (AMD EPYC, Intel Xeon).", "vibrations by B3LYP-D4 in C-PCM water, in PySCF, 4 runs (3 to 15 atoms): 5 to 330 s each on 4 vCPUs (AMD EPYC).", "def2-TZVPD single points in PySCF, in four functionals in SMD water, and in ωB97M-V also in C-PCM and a vacuum, 21 runs (3 to 24 atoms): 11 to 1,317 s each on 4 vCPUs (AMD EPYC, Intel Xeon).", "vibrations by B3LYP-D4 in C-PCM water, in PySCF, 4 runs (15 to 24 atoms): 199 to 1,818 s each on 16 vCPUs (AMD EPYC).", "a search of outer waters by a learned potential (OrbMol-v2, with a cheap continuum), 11 runs (48 to 60 atoms): 419 to 1,304 s each on 32 vCPUs (AMD EPYC, Intel Xeon).", "relaxation with outer waters by B3LYP-D4 in C-PCM water, in PySCF, 10 runs (48 to 51 atoms): 490 to 1,527 s each on 16 vCPUs (AMD EPYC, Intel Xeon).", "def2-TZVPD single points in PySCF, in three functionals in SMD water, 10 runs (48 to 51 atoms): 824 to 1,469 s each on 16 vCPUs (AMD EPYC, Intel Xeon).", "vibrations with outer waters by B3LYP-D4 in C-PCM water, in PySCF, 16 runs (51 to 60 atoms): 1,155 to 2,912 s each on 32 vCPUs (AMD EPYC, Intel Xeon).", "a search by a learned potential (OrbMol-v2, with a cheap continuum), with single points and forces by B3LYP-D4 in C-PCM water in PySCF, 2 runs (27 atoms): 623 to 1,279 s each on 16 vCPUs (AMD EPYC).", "relaxation of the likeliest forms by B3LYP-D4 in C-PCM water, in PySCF (27 atoms): 1,957 s on 16 vCPUs (AMD EPYC).", "relaxation with outer waters by B3LYP-D4 in C-PCM water, in PySCF (60 atoms): 1,432 s on 32 vCPUs (AMD EPYC).", "def2-TZVPD single points in PySCF, in three functionals in SMD water (60 atoms): 1,263 s on 32 vCPUs (AMD EPYC)."]}